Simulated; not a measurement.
{"formula": "LaB3O6", "space_group": "C2/c", "property": "refractive index and optical absorption", "method": {"name": "r²SCAN by independent particles, moved to HSE06's gap, without excitons, local fields, phonons or spin–orbit coupling", "program": "dft", "known_error": "In our tests on 54 crystals with direct gaps over 1.2 eV, it missed the refractive index measured below the gap by 3% on average, while Abbe numbers were about a quarter too high, and absorption near the edge was often only half the measured."}, "notes": ["r²SCAN misplaces the f levels of La, so the transitions from or to them are unreliable.", "The onsets share the error of HSE06's gap. In our tests on 19 crystals other than halides to which it gave over 6 eV, HSE06 missed the measured gap, mostly an edge of absorption, by 0.65 eV on average, and was usually too narrow.", "The remaining notes are on the crystal's structure and ground state.", "The gap in r²SCAN is typically 20 to 30% too narrow, by our tests."], "structure": {"cell": {"a": 9.943, "b": 8.177, "c": 6.514, "beta": 127.08}, "sites": [["La", "4e", 0, 0.1993, 0.25], ["B", "4e", 0, 0.7783, 0.25], ["B", "8f", 0.2264, 0.4304, 0.08], ["O", "8f", 0.1028, 0.3124, 0.9893], ["O", "8f", 0.1062, 0.1142, 0.7164], ["O", "8f", 0.2012, 0.4161, 0.496]], "relaxed_in": "r²SCAN", "starting_structure": "a measured one from the Crystallography Open Database"}, "values": {"refractive_index_at_long_wavelengths": 1.71, "electronic_permittivity": 2.91, "refractive_index_at_589_nm": 1.72, "refractive_index_at_589_nm_by_polarisation": {"at 10° from c": 1.67, "at 48° from a": 1.74, "along b": 1.75}, "birefringence_at_long_wavelengths": 0.075, "birefringence_at_589_nm": 0.077, "abbe_number": 77, "onset_of_direct_absorption_at_1_per_μm_eV": 7.43, "onset_above_band_gap_eV": 0.03, "onset_of_direct_absorption_at_10_per_μm_eV": 7.62, "direct_absorption_at_589_nm_per_μm": 0, "efficiency_of_an_ideal_solar_cell_0.5_μm_thick_by_direct_absorption_percent": 0.0}, "measured": ["Measured: refractive index 1.769 (monoclinic, single crystal, at 589 nm, middle principal value).", "Measured: refractive index 1.798 (monoclinic, single crystal, at 589 nm, greatest principal value).", "Measured: refractive index 1.662 (monoclinic, single crystal, at 589 nm, least principal value)."], "ground_state": {"method": "r²SCAN", "program": "dft", "energy_above_hull_meV_per_atom": 7, "magnetic_order": "none"}, "notes_on_the_results": {"notes": ["Every transition is moved up by 1.93 eV, which makes the least direct gap 7.40 eV, as in HSE06. That is also its band gap.", "The transition across r²SCAN's least direct gap, at Γ, is forbidden or nearly so: its Kane energy 2|p|²/m is under 0.01 eV. The first transition at that point whose mean Kane energy is 1 eV or more lies 2.16 eV higher.", "Some polarisation reaches 1 per μm at 7.42 eV, and at 7.57 eV all of them do, a spread of 0.16 eV.", "Up to 14 eV, the mean ε₂, smoothed, has peaks of 1.1 at 8.7 eV and 4.2 at 11.1 eV."]}, "run_times": {"this_property": ["HSE06 single point with band energies (20 atoms, 3×3×3 k-mesh, bands at 2 k-points): 24 s on 16 vCPUs (AMD EPYC).", "r²SCAN single point with independent-particle optics, 2 runs (20 atoms, 105 k-points): 17 s (1 k-point for the optics, 58 empty bands) and 6.4 min (75 empty bands) on 4 vCPUs (AMD EPYC).", "Together these used 33 vCPU-minutes."]}}